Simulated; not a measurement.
{"formula": "Li2SrMgCl6", "space_group": "R3", "property": "effective masses", "method": {"name": "r²SCAN without spin–orbit coupling or phonons, as the bare bands' conductivity masses, averaged over each edge's carriers at 300 K", "program": "The DFT code and BoltzTraP2 26.3.1", "known_error": "We have no test on bands as narrow as its holes', whose masses depend strongly on the functional, and whose real carriers often hop as small polarons, while in our tests the electrons' masses of 12 semiconductors were 8% off HSE06's."}, "notes": ["A carrier's mass is the harmonic mean over directions.", "The distance to the next band is the least at one k-point, among the states within 0.1 eV of the edge.", "The remaining notes are on the crystal's structure and ground state.", "The gap of a halide in r²SCAN is typically 25 to 35% too narrow, by our tests."], "structure": {"cell": {"a": 6.598, "c": 18.106}, "sites": [["Li", "3a", 0, 0, 0], ["Li", "3a", 0, 0, 0.4916], ["Sr", "3a", 0, 0, 0.2015], ["Mg", "3a", 0, 0, 0.6912], ["Cl", "9b", 0.0001, 0.3366, 0.4271], ["Cl", "9b", 0.0181, 0.6206, 0.2683]], "relaxed_in": "r²SCAN", "starting_structure": "a calculated one from the Alexandria database"}, "values": {"electron_mass_mₑ": 0.43, "electron_masses_by_direction_mₑ": {"in the ab plane": 0.43, "along c": 0.45}, "electron_density_of_states_mass_mₑ": 0.43, "effective_density_of_conduction_states_at_300_K_per_cm3": 7e+18, "conduction_bottom_at": "Γ", "distance_to_the_next_conduction_band_eV": 1.1, "hole_mass_mₑ": 5.7, "hole_masses_by_direction_mₑ": {"in the ab plane": 12, "along c": 2.8}, "hole_density_of_states_mass_mₑ": 7.7, "effective_density_of_valence_states_at_300_K_per_cm3": 5.3e+20, "valence_top_at": "Γ", "distance_to_the_next_valence_band_eV": 0.0}, "ground_state": {"method": "r²SCAN", "program": "dft", "energy_above_hull_meV_per_atom": 49, "magnetic_order": "none"}, "run_times": {"this_property": ["r²SCAN single point with band energies, 2 runs (10 atoms, 50 k-points): 5 s (bands at 9 k-points) and 19 s (bands at 43 k-points) on 4 vCPUs (Intel Xeon).", "r²SCAN single point with band energies, 4 runs (10 atoms, 50 k-points): from 13 s (bands at 157 k-points) to 22 s (bands at 258 k-points) on 16 vCPUs (Intel Xeon), summing to 63 s.", "BoltzTraP2, band interpolation and Boltzmann transport (10 atoms, 8 bands, 435 irreducible k-points): 32 s on 4 vCPUs (Intel Xeon).", "Together these used 21 vCPU-minutes."]}}